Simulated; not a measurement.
{"formula": "Ta4WRh", "space_group": "P4/mmm", "property": "relaxed structure and formation energy", "method": {"name": "r²SCAN", "program": "dft", "known_error": "On alloys and other crystals with few anions or none in our tests, it missed measured formation enthalpies by 0.05 eV per atom and volumes by 1.5% on average. Its competing phases and elements may have used any of our builds. Put on one zero, their energies agreed within 0.13 meV per atom in nine of ten, but about one magnetic run in fifty ended in another state."}, "notes": ["A learned potential took the relaxation's first steps, and DFT finished it. No distortion of lower symmetry was looked for, except any that an order of spins or orbitals brings, so the crystal may be unstable against one.", "The values with spin–orbit coupling rest on a further run, with no atom moved. All the others leave it out.", "The hull is built from a list of measured and predicted phases of these elements, in the same method. Most of those were relaxed by a learned potential and then loosely by DFT, which in a few left the potential's cell as it was.", "In our tests the cohesive energies of 22 transition metals missed by 0.4 eV per atom on average, and a compound carries its elements' errors in proportion.", "The states at the Fermi level are averaged over about 0.1 eV.", "A label such as Ta1 counts that element's sites, in the structure's order.", "The formation energy is relative to bcc Ta, bcc W and fcc Rh.", "Our list of phases has no other structure of this formula, so none was compared."], "structure": {"cell": {"a": 3.225, "c": 9.739}, "sites": [["Ta", "2g", 0, 0, 0.3384], ["Ta", "2h", 0.5, 0.5, 0.1641], ["W", "1a", 0, 0, 0], ["Rh", "1d", 0.5, 0.5, 0.5]], "relaxed_in": "r²SCAN", "before_relaxation": {"source": "a calculated one from the Alexandria database", "space_group": "P4/mmm", "cell": {"a": 3.249, "c": 9.763}, "sites": [["Ta", "2g", 0, 0, 0.3374], ["Ta", "2h", 0.5, 0.5, 0.1646], ["W", "1a", 0, 0, 0], ["Rh", "1d", 0.5, 0.5, 0.5]]}}, "values": {"formation_energy_eV_per_atom": -0.239, "energy_above_hull_meV_per_atom": 39, "cohesive_energy_eV_per_atom": 7.78, "band_gap_eV": 0.0, "states_at_fermi_level_per_eV_per_atom": 0.6, "unenhanced_sommerfeld_coefficient_mJ_per_K2_per_mol_of_atoms": 1.42, "density_g_per_cm3": 16.57, "volume_Å3_per_atom": 16.88, "magnetic_order": "none", "formation_energy_with_spin_orbit_eV_per_atom": -0.243, "band_gap_with_spin_orbit_eV": 0.0, "states_at_fermi_level_with_spin_orbit_per_eV_per_atom": 0.59, "dimensions_of_bonding": 3, "is_polar": false, "nearest_neighbours_Å": {"Ta–Rh": 2.77, "Ta–W": 2.78}, "neighbours": {"Ta1": "4 Rh at 2.77 Å, 9 Ta (4 at 2.84, 1 at 3.15 and 4 at 3.22 Å) and 1 W at 3.30 Å", "Ta2": "4 W at 2.78 Å, 9 Ta (4 at 2.84, 1 at 3.20 and 4 at 3.22 Å) and 1 Rh at 3.27 Å", "W": "10 Ta (8 at 2.78 and 2 at 3.30 Å) and 4 W at 3.22 Å", "Rh": "10 Ta (8 at 2.77 and 2 at 3.27 Å) and 4 Rh at 3.22 Å"}, "lowest_mixture_of_other_formulas": [{"formula": "Ta3Rh", "space_group": "Pm-3n", "share_of_atoms": 0.667, "formation_energy_eV_per_atom": -0.364, "structure_is_by_analogy": true}, {"formula": "TaW", "space_group": "Imma", "share_of_atoms": 0.333, "formation_energy_eV_per_atom": -0.107, "structure_is_from": "OQMD"}], "energy_above_that_mixture_meV_per_atom": 39}, "notes_on_the_results": {"notes": ["No lower state came from starting with parallel or opposed spins."]}, "run_times": {"relaxation_and_ground_state": ["The learned potential PET-MAD, first guess at the structure, which DFT may not use (6 atoms): 16 s on 4 vCPUs (AMD EPYC).", "r²SCAN single point, 12 runs: from 6 s (6 atoms, 324 k-points, light settings) to 30 s (12 atoms, 200 k-points, spin-polarised, light settings) on 4 vCPUs (AMD EPYC), summing to 2.8 min.", "r²SCAN relaxation (6 atoms, 384 k-points, 6 steps): 9 s on 4 vCPUs (AMD EPYC).", "r²SCAN relaxation (6 atoms, 864 k-points, 4 steps): 9 s on 16 vCPUs (AMD EPYC).", "r²SCAN single point with band energies (6 atoms, 432 k-points, bands at 211 k-points): 19 s on 4 vCPUs (AMD EPYC).", "r²SCAN single point with density of states (6 atoms, 243 k-points, 1,944-point k-mesh for the density of states): 11 s on 4 vCPUs (AMD EPYC).", "r²SCAN+SOC single point with density of states (6 atoms, 243 k-points, 1,944-point k-mesh for the density of states): 15 s on 16 vCPUs (AMD EPYC).", "Together these used 21 vCPU-minutes."]}}